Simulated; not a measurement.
{"material": "amorphous Mg₀.₇Al₀.₃O₁.₁₅ on 4H-SiC", "family": "amorphous insulators on GaN and silicon carbide", "design": {"channel": "4H-SiC", "host": "Mg", "guest": "Al", "share": 0.3, "nitrogen": 0}, "what": "one cell of amorphous Mg₀.₇Al₀.₃O₁.₁₅", "formula": "Al18Mg42O69", "method": "Quenched from the melt with the learned potential PET-MAD, which also gave the vibrations, and relaxed with its cell in r²SCAN (our DFT code). The gap with vibrations is from one snapshot, so its difference from the gap at rest is noisy. A gap is at Γ. It passes over one filled level for every 20 anions, and up to as many empty ones that are spread over fewer than ten atoms. The optical permittivity is from r²SCAN in VASP.", "check_against_measurements": {"summary": "Barriers for holes were compared with 18 photoemission values from three groups, mostly of simple oxides on GaN. A change of insulator within one group's values was 0.63 eV off, against 1.03 eV for predicting no change, but among the metal oxides alone it was hardly better than predicting no change. Barriers for electrons failed the same check (1.6 eV off, no better than no change), and oxynitrides, the interface's own dipole and the other properties are unchecked.", "properties": {"barrier for holes": {"bar": "missed, with an error in a change of 0.63 eV, where 0.5 was allowed and predicting no change gives 1.03", "least_change_taken_as_resolved": "0.65 eV"}}, "failed": {"barrier for electrons": "an error in a change of 1.63 eV, against a bar of 0.50 and 1.60 for predicting no change"}}, "known_limit": "Against 12 measured cases on GaN and SiC, ten of this method's conduction edges were within about 0.8 eV, as often high as low. MgO's was about 3 eV too low, and that of an oxide of Al and Ti 1.5 eV too high. So a change in the barrier for electrons between insulators was no better than predicting none.", "caveats": ["By our own rule, a cell is partly crystallised if its cations' strongest Bragg peak is over half a perfect crystal's. Glassy ones have 0.15 to 0.4 of it, and some lie between.", "The hybrid's gaps of these glasses can miss those of real films by about 2 eV either way. Silica's is 9.9 eV against a measured 8.9 (Afanas'ev and Stesmans, 2000), and MgO's barriers on GaN are 2.3 eV for holes and 0.1 for electrons, against a measured 1.2 and 2.8 (Supardan and colleagues, 2019)."], "quench_ps": 14.1, "partly_crystallised": false, "density_g_cm3": 2.908, "optical_permittivity_zz": 2.765, "gap_ev": {"r2scan": 3.598, "hse06": 4.592, "dielectric_dependent_pbe0": 6.401, "dielectric_dependent_pbe0_with_vibrations": 6.26}, "cations": {"Al": {"anions_around": 4.111, "median_bond_angstrom": 1.77}, "Mg": {"anions_around": 4.595, "median_bond_angstrom": 2.028}}, "largest_force_left_ev_angstrom": 0.024, "structure_from_learned_potential": {"lattice_angstrom": [[11.424, 0.0, 0.0], [0.0, 11.424, 0.0], [0.0, 0.0, 11.424]], "sites_fractional": [["Mg", 0.1006, 0.6503, 0.8836], ["O", 0.1649, 0.094, 0.1914], ["O", 0.3234, 0.0816, 0.3798], ["O", 0.5674, 0.1001, 0.2736], ["Al", 0.9744, 0.491, 0.4728], ["O", 0.7406, 0.52, 0.764], ["O", 0.0108, 0.3808, 0.5704], ["Mg", 0.0464, 0.8396, 0.2423], ["O", 0.3565, 0.1549, 0.6302], ["Al", 0.0529, 0.3855, 0.9723], ["Mg", 0.104, 0.0911, 0.8327], ["Mg", 0.6941, 0.5657, 0.478], ["Mg", 0.9845, 0.8981, 0.5515], ["Mg", 0.0047, 0.1167, 0.1375], ["Al", 0.9179, 0.6803, 0.0834], ["Al", 0.5074, 0.9016, 0.8267], ["O", 0.5555, 0.4097, 0.6417], ["O", 0.1691, 0.2206, 0.5263], ["Al", 0.036, 0.1559, 0.5677], ["Mg", 0.4569, 0.5587, 0.5763], ["O", 0.874, 0.1787, 0.262], ["O", 0.71, 0.7108, 0.3648], ["O", 0.3662, 0.4575, 0.9895], ["O", 0.0103, 0.0407, 0.9738], ["Al", 0.268, 0.9985, 0.2614], ["Mg", 0.8879, 0.6949, 0.3605], ["O", 0.6974, 0.9797, 0.1116], ["Mg", 0.6331, 0.1264, 0.8587], ["O", 0.7871, 0.7514, 0.1169], ["O", 0.8695, 0.5989, 0.5084], ["O", 0.2985, 0.4706, 0.5818], ["Al", 0.6111, 0.0253, 0.4016], ["O", 0.3942, 0.8219, 0.7626], ["O", 0.8021, 0.1752, 0.9954], ["Mg", 0.483, 0.0436, 0.5962], ["Mg", 0.1234, 0.5381, 0.2753], ["O", 0.1368, 0.3096, 0.8678], ["O", 0.3227, 0.7142, 0.4942], ["O", 0.315, 0.2441, 0.0798], ["O", 0.6221, 0.6841, 0.9298], ["Al", 0.9988, 0.8924, 0.9167], ["Mg", 0.7647, 0.1378, 0.6001], ["O", 0.6364, 0.8525, 0.7604], ["O", 0.9014, 0.1335, 0.4957], ["O", 0.457, 0.5888, 0.7638], ["O", 0.7003, 0.2827, 0.8281], ["Mg", 0.0421, 0.3462, 0.7308], ["O", 0.4959, 0.349, 0.2344], ["Mg", 0.2708, 0.0854, 0.044], ["O", 0.2121, 0.8596, 0.3019], ["O", 0.0847, 0.9177, 0.7951], ["O", 0.218, 0.6722, 0.7613], ["Mg", 0.5308, 0.0306, 0.106], ["O", 0.6953, 0.4003, 0.3907], ["Mg", 0.6821, 0.8244, 0.9989], ["O", 0.84, 0.8891, 0.8985], ["Mg", 0.3481, 0.7027, 0.3203], ["Mg", 0.4392, 0.205, 0.3264], ["O", 0.5469, 0.9171, 0.4964], ["O", 0.8407, 0.8426, 0.6326], ["Mg", 0.7715, 0.876, 0.2294], ["Mg", 0.4658, 0.3302, 0.0709], ["Mg", 0.6923, 0.8157, 0.5086], ["O", 0.4843, 0.7607, 0.226], ["O", 0.5009, 0.0512, 0.7767], ["O", 0.9933, 0.6649, 0.2212], ["Mg", 0.8992, 0.0292, 0.3514], ["Mg", 0.4844, 0.4492, 0.8564], ["O", 0.1306, 0.5205, 0.0018], ["O", 0.2219, 0.3871, 0.3114], ["Mg", 0.8641, 0.2046, 0.8347], ["Mg", 0.4401, 0.8075, 0.5736], ["O", 0.1052, 0.016, 0.5328], ["Mg", 0.1822, 0.3845, 0.481], ["O", 0.3234, 0.6968, 0.9789], ["Mg", 0.2873, 0.3184, 0.9278], ["Mg", 0.1909, 0.2719, 0.1946], ["O", 0.4916, 0.5751, 0.3847], ["Al", 0.7775, 0.9112, 0.7572], ["Mg", 0.841, 0.0106, 0.0279], ["Al", 0.6892, 0.2936, 0.9953], ["O", 0.7296, 0.3285, 0.1503], ["O", 0.9546, 0.8532, 0.3891], ["O", 0.3634, 0.9765, 0.1391], ["O", 0.9305, 0.9608, 0.1828], ["Mg", 0.3882, 0.4396, 0.3398], ["O", 0.0005, 0.175, 0.7197], ["O", 0.5714, 0.1845, 0.018], ["Al", 0.8665, 0.5233, 0.8531], ["Mg", 0.389, 0.3305, 0.6218], ["O", 0.0373, 0.3051, 0.1042], ["Al", 0.637, 0.4102, 0.2475], ["Mg", 0.2025, 0.8446, 0.4732], ["O", 0.6131, 0.1339, 0.5151], ["O", 0.0231, 0.7624, 0.9961], ["Mg", 0.9418, 0.6909, 0.6405], ["Mg", 0.7188, 0.1497, 0.1812], ["O", 0.8598, 0.5577, 0.0043], ["Mg", 0.413, 0.8117, 0.0795], ["O", 0.1083, 0.5587, 0.447], ["O", 0.519, 0.9063, 0.977], ["O", 0.9389, 0.4187, 0.3421], ["O", 0.7648, 0.0654, 0.7541], ["O", 0.2696, 0.094, 0.8746], ["O", 0.2727, 0.5971, 0.204], ["O", 0.597, 0.6779, 0.5835], ["O", 0.9292, 0.38, 0.8678], ["Al", 0.3559, 0.6828, 0.8263], ["Al", 0.5823, 0.6606, 0.286], ["Al", 0.2779, 0.5654, 0.0537], ["O", 0.4356, 0.3138, 0.4545], ["Mg", 0.2104, 0.8467, 0.7088], ["O", 0.0934, 0.77, 0.5884], ["O", 0.7634, 0.3087, 0.5954], ["Mg", 0.2038, 0.6197, 0.5831], ["O", 0.6008, 0.4203, 0.9817], ["O", 0.7437, 0.9579, 0.3791], ["O", 0.3116, 0.9404, 0.579], ["O", 0.641, 0.5528, 0.1959], ["O", 0.4068, 0.2952, 0.8077], ["Al", 0.2545, 0.0855, 0.5248], ["Al", 0.3763, 0.1467, 0.7825], ["O", 0.9706, 0.6075, 0.7821], ["Mg", 0.6797, 0.569, 0.0334], ["Al", 0.6929, 0.3833, 0.7096], ["Mg", 0.8473, 0.2958, 0.4328], ["Mg", 0.6212, 0.6624, 0.7609], ["Mg", 0.8971, 0.3379, 0.1993], ["Mg", 0.5993, 0.3101, 0.5019]]}, "structure_after_r2scan": {"lattice_angstrom": [[11.512, -0.125, -0.053], [-0.125, 11.553, -0.003], [-0.053, -0.003, 11.21]], "sites_fractional": [["Mg", 0.1034, 0.6547, 0.8853], ["O", 0.166, 0.0973, 0.1874], ["O", 0.321, 0.0854, 0.3807], ["O", 0.568, 0.0995, 0.274], ["Al", 0.9771, 0.4979, 0.4689], ["O", 0.7423, 0.5196, 0.7641], ["O", 0.9992, 0.3808, 0.5638], ["Mg", 0.041, 0.8411, 0.2415], ["O", 0.3531, 0.1544, 0.63], ["Al", 0.0561, 0.3876, 0.9693], ["Mg", 0.1027, 0.087, 0.8277], ["Mg", 0.6976, 0.5692, 0.4843], ["Mg", 0.9846, 0.8925, 0.5407], ["Mg", 0.0058, 0.1204, 0.1343], ["Al", 0.9198, 0.68, 0.0833], ["Al", 0.5096, 0.902, 0.8272], ["O", 0.5535, 0.4089, 0.651], ["O", 0.1649, 0.2239, 0.5325], ["Al", 0.031, 0.156, 0.567], ["Mg", 0.4578, 0.5541, 0.5777], ["O", 0.8783, 0.1798, 0.2552], ["O", 0.7066, 0.7099, 0.368], ["O", 0.3677, 0.4605, 0.9873], ["O", 0.0062, 0.0436, 0.9685], ["Al", 0.2637, 0.0016, 0.261], ["Mg", 0.8785, 0.6879, 0.3466], ["O", 0.6988, 0.9742, 0.1175], ["Mg", 0.6351, 0.1223, 0.86], ["O", 0.7966, 0.7522, 0.1298], ["O", 0.8733, 0.6012, 0.5053], ["O", 0.2989, 0.4684, 0.5838], ["Al", 0.6094, 0.0251, 0.4039], ["O", 0.3971, 0.8212, 0.7606], ["O", 0.7992, 0.1718, 1.0], ["Mg", 0.4699, 0.0393, 0.5911], ["Mg", 0.1249, 0.5385, 0.2709], ["O", 0.1382, 0.3164, 0.8625], ["O", 0.3278, 0.7133, 0.4971], ["O", 0.3165, 0.2465, 0.0774], ["O", 0.6272, 0.6835, 0.9335], ["Al", 0.9968, 0.8938, 0.9168], ["Mg", 0.7589, 0.137, 0.5984], ["O", 0.6352, 0.8544, 0.7572], ["O", 0.896, 0.1438, 0.495], ["O", 0.4561, 0.5924, 0.7628], ["O", 0.7032, 0.2783, 0.8306], ["Mg", 0.0384, 0.3449, 0.7266], ["O", 0.5, 0.3469, 0.2339], ["Mg", 0.2734, 0.0884, 0.0432], ["O", 0.2022, 0.8674, 0.3009], ["O", 0.0847, 0.9145, 0.7947], ["O", 0.219, 0.6742, 0.7591], ["Mg", 0.5328, 0.0267, 0.109], ["O", 0.6946, 0.4064, 0.3972], ["Mg", 0.6817, 0.8201, 0.0125], ["O", 0.8394, 0.887, 0.9003], ["Mg", 0.3606, 0.688, 0.3254], ["Mg", 0.4433, 0.2031, 0.3273], ["O", 0.5439, 0.9149, 0.4961], ["O", 0.8419, 0.842, 0.6329], ["Mg", 0.7823, 0.879, 0.2408], ["Mg", 0.4677, 0.3286, 0.067], ["Mg", 0.6945, 0.8195, 0.5075], ["O", 0.4873, 0.7568, 0.2247], ["O", 0.4986, 0.05, 0.7778], ["O", 0.9991, 0.6618, 0.22], ["Mg", 0.8992, 0.0398, 0.3518], ["Mg", 0.4833, 0.4499, 0.8501], ["O", 0.1324, 0.5224, 0.0014], ["O", 0.2221, 0.3873, 0.3093], ["Mg", 0.8652, 0.2005, 0.8389], ["Mg", 0.4515, 0.798, 0.58], ["O", 0.0948, 0.0211, 0.5254], ["Mg", 0.1804, 0.3852, 0.4792], ["O", 0.3224, 0.6976, 0.9792], ["Mg", 0.2867, 0.322, 0.9251], ["Mg", 0.1927, 0.2723, 0.1917], ["O", 0.4886, 0.5731, 0.3826], ["Al", 0.7774, 0.9106, 0.7572], ["Mg", 0.8405, 0.0087, 0.0307], ["Al", 0.6884, 0.2915, 0.9955], ["O", 0.7306, 0.3301, 0.151], ["O", 0.9359, 0.8473, 0.3804], ["O", 0.3616, 0.9777, 0.14], ["O", 0.9336, 0.967, 0.1834], ["Mg", 0.3899, 0.4338, 0.3373], ["O", 0.9976, 0.1749, 0.7209], ["O", 0.5723, 0.1808, 0.0206], ["Al", 0.8703, 0.5231, 0.8514], ["Mg", 0.3846, 0.3271, 0.6218], ["O", 0.0405, 0.3059, 0.1015], ["Al", 0.6401, 0.41, 0.2493], ["Mg", 0.2126, 0.8388, 0.4705], ["O", 0.6044, 0.1335, 0.5173], ["O", 0.0231, 0.7653, 0.9966], ["Mg", 0.9443, 0.6941, 0.6397], ["Mg", 0.721, 0.1491, 0.1788], ["O", 0.8588, 0.5597, 0.0037], ["Mg", 0.4082, 0.8135, 0.0831], ["O", 0.1146, 0.5557, 0.4474], ["O", 0.52, 0.9026, 0.9803], ["O", 0.9366, 0.4271, 0.3366], ["O", 0.7648, 0.0631, 0.7544], ["O", 0.2664, 0.0924, 0.8722], ["O", 0.2755, 0.5959, 0.2052], ["O", 0.5979, 0.6775, 0.5849], ["O", 0.9301, 0.3815, 0.8675], ["Al", 0.3567, 0.6842, 0.8252], ["Al", 0.5837, 0.6573, 0.2841], ["Al", 0.2804, 0.565, 0.0527], ["O", 0.4365, 0.3138, 0.4555], ["Mg", 0.2099, 0.8475, 0.7074], ["O", 0.0949, 0.7711, 0.5812], ["O", 0.757, 0.3063, 0.6002], ["Mg", 0.2078, 0.6179, 0.5847], ["O", 0.6003, 0.4155, 0.9768], ["O", 0.7437, 0.9655, 0.3881], ["O", 0.3034, 0.9441, 0.579], ["O", 0.6426, 0.5508, 0.1953], ["O", 0.4073, 0.2924, 0.8101], ["Al", 0.2469, 0.088, 0.5246], ["Al", 0.377, 0.145, 0.7842], ["O", 0.9747, 0.6073, 0.7806], ["Mg", 0.6806, 0.5621, 0.0293], ["Al", 0.692, 0.382, 0.7158], ["Mg", 0.8518, 0.3097, 0.4477], ["Mg", 0.6229, 0.6635, 0.7636], ["Mg", 0.8994, 0.3371, 0.1968], ["Mg", 0.598, 0.3103, 0.5065]]}, "run_times": ["r²SCAN and HSE06 on the channel's crystal in our DFT code (8 atoms): 8 s on 16 vCPUs (Intel Xeon).", "melt, quench and vibrations of the glass with PET-MAD, 6 runs (129 atoms): 3,215 to 3,412 s each on 4 vCPUs (AMD EPYC).", "r²SCAN relaxation of the glass in our DFT code, 6 runs (129 atoms): 93 to 545 s each on 16 vCPUs (AMD EPYC, Intel Xeon).", "levels of the glass in our DFT code, once with HSE06 and twice with dielectric-dependent PBE0, 6 runs (129 atoms): 276 to 616 s each on 16 vCPUs (AMD EPYC, Intel Xeon).", "melt and quench of the insulator on the channel with PET-MAD, 10 runs (296 atoms): 680 to 1,750 s each on 16 vCPUs (AMD EPYC, Intel Xeon).", "r²SCAN relaxation of the stack in our DFT code, 10 runs (392 atoms): 143 to 506 s each on 16 vCPUs (AMD EPYC, Intel Xeon)."]}